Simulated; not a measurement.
{"formula": "BaAu2GeSeS3", "space_group": "P1", "property": "Seebeck coefficient against doping and temperature", "of": {"carriers": "holes"}, "method": {"name": "Boltzmann equation at a constant relaxation time, on HSE06's bands with spin–orbit coupling, as our own script fitted them to its levels and r²SCAN's", "program": "The DFT code and BoltzTraP2 26.3.1", "known_error": "In our tests on 16 doped crystals with gaps under 1 eV in r²SCAN, it missed 66 measured coefficients by 20 μV/K in the median, and nine in ten by under 70."}, "notes": ["BoltzTraP2 interpolated the bands from 377 k-points that symmetry leaves distinct, and misses further points near the edges by about 1 meV.", "Each mass is that of one parabolic band with as many holes and the same conductivity or Seebeck coefficient.", "The values without an axis are for grains of all orientations side by side. In so low a symmetry the axes are the conductivity's principal ones, which are found anew at each doping and temperature.", "While one sign of carrier conducts, the coefficient depends on how the relaxation time changes with energy, and not on its length. The second set of values has scattering in proportion to the density of states, which in doped crystals missed measurements by more, nearly always falling short, and sometimes had the wrong sign.", "The highest power factor is sought among the dopings of 10¹⁷ to 10²¹ per cm³ that give the coefficient the carriers' own sign, and leave the Fermi level within 0.5 eV of the gap.", "Doping only moves the Fermi level in the static crystal's bands, which is crude at 10²¹ per cm³. Phonon drag and polarons are left out, and whether the crystal can be so doped or so heated isn't calculated."], "caution": "Some of these results are doubtful; see the notes after them.", "structure": {"cell": {"a": 6.446, "b": 6.433, "c": 6.47, "alpha": 77.91, "beta": 59.81, "gamma": 61.16}, "sites": [["Ba", "1a", 0, 0, 0], ["Au", "1a", 0.4932, 0.3255, 0.6812], ["Au", "1a", 0.5015, 0.6955, 0.3339], ["Ge", "1a", 0.9923, 0.502, 0.512], ["Se", "1a", 0.3791, 0.4968, 0.1607], ["S", "1a", 0.0283, 0.5038, 0.8389], ["S", "1a", 0.6373, 0.8373, 0.5223], ["S", "1a", 0.9596, 0.1734, 0.5017]], "relaxed_in": "r²SCAN+rVV10", "starting_structure": "a calculated one from the Open Quantum Materials Database"}, "values": {"net_doping_per_cm3": [1e+18, 1e+19, 1e+20, 1e+21], "seebeck_coefficient_microvolt_per_K": {"300 K": [419, 227, 74, null], "600 K": [507, 311, 132, null], "900 K": [559, 362, 175, null]}, "seebeck_coefficient_with_scattering_by_density_of_states_microvolt_per_K": {"300 K": [371, 184, 46, null], "600 K": [458, 263, 91, null], "900 K": [506, 310, 126, null]}, "seebeck_coefficient_by_axis_microvolt_per_K": {"best conducting": {"300 K": [420, 228, 74, null], "600 K": [506, 310, 131, null], "900 K": [557, 360, 172, null]}, "second": {"300 K": [415, 222, 71, null], "600 K": [502, 306, 129, null], "900 K": [554, 357, 172, null]}, "third": {"300 K": [429, 237, 83, null], "600 K": [522, 325, 146, null], "900 K": [577, 380, 192, null]}}, "conductivity_over_relaxation_time_1e18_per_ohm_m_s": {"300 K": [0.055, 0.55, 5.3, null], "600 K": [0.053, 0.53, 5.1, null], "900 K": [0.05, 0.5, 4.8, null]}, "conductivity_over_relaxation_time_by_axis_1e18_per_ohm_m_s": {"best conducting": {"300 K": [0.085, 0.86, 8.3, null], "600 K": [0.083, 0.83, 7.9, null], "900 K": [0.078, 0.78, 7.4, null]}, "second": {"300 K": [0.058, 0.58, 5.3, null], "600 K": [0.055, 0.54, 5.0, null], "900 K": [0.051, 0.5, 4.7, null]}, "third": {"300 K": [0.021, 0.21, 2.3, null], "600 K": [0.022, 0.22, 2.3, null], "900 K": [0.023, 0.23, 2.3, null]}}, "undoped_seebeck_coefficient_microvolt_per_K": {"900 K": -138}, "undoped_seebeck_coefficient_with_scattering_by_density_of_states_microvolt_per_K": {"900 K": -207}, "undoped_seebeck_coefficient_by_axis_microvolt_per_K": {"best conducting": {"900 K": 131}, "second": {"900 K": -100}, "third": {"900 K": -554}}, "undoped_conductivity_over_relaxation_time_1e18_per_ohm_m_s": {"900 K": 0.00055}, "undoped_conductivity_over_relaxation_time_by_axis_1e18_per_ohm_m_s": {"best conducting": {"900 K": 0.00066}, "second": {"900 K": 0.00053}, "third": {"900 K": 0.00047}}, "undoped_carriers_of_each_sign_per_cm3": {"900 K": 4700000000000000.0}, "fermi_level_below_the_valence_band_top_eV": {"300 K": [-0.06, 0.01, 0.13, null], "600 K": [-0.18, -0.05, 0.12, null], "900 K": [-0.31, -0.13, 0.09, null]}, "conductivity_mass_in_electron_masses": {"300 K": [0.51, 0.51, 0.53, null], "600 K": [0.53, 0.53, 0.55, null], "900 K": [0.56, 0.56, 0.58, null]}, "seebeck_mass_in_electron_masses": {"300 K": [0.56, 0.56, 0.55, null], "600 K": [0.56, 0.55, 0.55, null], "900 K": [0.55, 0.55, 0.55, null]}, "highest_power_factor_over_relaxation_time_1e10_W_per_m_K2_s": {"300 K": 3.4, "600 K": 9.0, "900 K": 15}, "doping_at_that_power_factor_per_cm3": {"300 K": 3e+19, "600 K": 9e+19, "900 K": 1e+20}, "seebeck_coefficient_at_that_power_factor_microvolt_per_K": {"300 K": 138, "600 K": 140, "900 K": 148}, "gap_of_these_bands_eV": 1.44}, "ground_state": {"method": "r²SCAN+rVV10", "program": "dft", "energy_above_hull_meV_per_atom": 32, "magnetic_order": "none"}, "notes_on_the_results": {"notes": ["The bands are r²SCAN's, corrected by a fit to HSE06's own levels at 44 k-points. Near the edges the fit misses a point that is left out of it by about 7 meV, on average.", "The bands have a gap of 1.44 eV, against a gap of 0.98 eV in r²SCAN with spin–orbit coupling.", "Within 0.3 eV of their top, the valence bands have maxima at the zone-boundary point k = (0, 0.5, −0.5) (one valley). Here k is in the reciprocal axes of the conventional cell. Valleys with a barrier of under 15 meV between them count as one.", "The undoped values hang on the gap, and the coefficient above all on the assumption that electrons and holes have the same relaxation time. At 900 K they hold only for a perfect crystal, since a real one's defects can outnumber so few carriers. At 300 and 600 K the gap is too wide for the sums to give them.", "A null Seebeck coefficient at one doping is where the Fermi level would lie over 0.5 eV beyond the gap, which wasn't calculated.", "The remaining notes are on the crystal's structure and ground state.", "At its size, the gap in r²SCAN+rVV10 is typically 20 to 40% too narrow, by our tests, and can be under half the real one."]}, "run_times": {"this_property": ["r²SCAN single point (8 atoms, 4×4×4 k-mesh): 15 s on 4 vCPUs (AMD EPYC).", "r²SCAN single point (8 atoms, 6×6×6 k-mesh): 18 s on 16 vCPUs (AMD EPYC).", "r²SCAN single point with band energies (8 atoms, 4×4×4 k-mesh, bands at 228 k-points): 18 s on 16 vCPUs (AMD EPYC).", "r²SCAN single point with band energies (8 atoms, 4×4×4 k-mesh, bands at 30 k-points): 19 s on 4 vCPUs (AMD EPYC).", "r²SCAN+SOC single point with band energies, 4 runs (8 atoms, 4×4×4 k-mesh): from 16 s (bands at 14 k-points) to 95 s (bands at 149 k-points) on 16 vCPUs, summing to 3.4 min.", "Gaussian-process model of a hybrid's correction to the bands, 3 runs: 2 s each on 4 vCPUs (AMD EPYC), summing to 6 s.", "HSE06+SOC single point with band energies, 2 runs (8 atoms, 3×3×3 k-mesh, light settings): 95 s (bands at 12 k-points) and 2.3 min (bands at 18 k-points) on 16 vCPUs (AMD EPYC).", "BoltzTraP2, band interpolation and Boltzmann transport (8 atoms, 6 bands, 377 irreducible k-points): 11 s on 4 vCPUs (AMD EPYC).", "BoltzTraP2, band interpolation and search for valleys (8 atoms, 6 bands, 377 irreducible k-points): 7 s on 4 vCPUs (AMD EPYC).", "Together these used 2.2 vCPU-hours."]}}